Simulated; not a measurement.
{"title": "On amorphous SiO₂ with 1.4 free OH per nm², one Si atom takes 1 CF₃COO", "sort": "removal by an acid", "process": "A model of a step in thermal atomic layer etching. Materials and reagents are varied systematically, so this pair needn't be a known or workable etch.", "surface": "amorphous SiO₂ with 1.4 free OH per nm². The reacting atom is one of the top Si atoms, chosen for its low coordination. It starts with 4 O as neighbours.", "notation": "Each energy is that of its equation's right side less the left, so it's negative where energy is released. What isn't in square brackets is a gas.", "series": [{"series": "On oxides, a metal atom takes 1 CF₃COO", "what_changes": "the surface", "here": "amorphous SiO₂ with 1.4 free OH per nm²"}, {"series": "On amorphous SiO₂ with 1.4 free OH per nm², one Si atom takes 1 of an anionic ligand", "what_changes": "the ligand", "here": "CF₃COO"}, {"series": "On amorphous SiO₂ with 1.4 free OH per nm², one Si atom takes one CF₃COO after another", "what_changes": "their number", "here": 1}], "method": {"slab": "The slab was cut from a glass that the learned potential PET-MAD-S 1.6 quenched from the melt, and that r²SCAN+rVV10 relaxed to zero stress. Its lower part is held, and the cut bonds there are capped with H or OH. That potential chose which silanols to condense, and annealed the top, and r²SCAN+rVV10 then chose among several forms. For this record DFT relaxed all but the 34 held atoms of the slab's 95 (Si₂₉H₈O₅₈), in a periodic cell of 12.05 by 12.04 Å at 91° (1.45 nm²) that is 30 Å high.", "dft": "Plane-wave PAW DFT in our DFT code, with a cutoff of 570 eV (around which the plane waves fade out), the Γ point alone, Gaussian smearing of 0.02 eV and a dipole correction. Each gas is one molecule in a box, at the same cutoff. Structures were converged on r²SCAN+rVV10's own forces, to 0.03 eV/Å unless a doubt says otherwise, by our optimiser, in which a learned potential only chooses the next point. Each energy is then a single point with a search for lower electronic states, magnetic ones included. The values in HSE06-D3(BJ), rev-vdW-DF2, RPBE and ωB97M-V are such single points on r²SCAN+rVV10's structures, and not those methods' own minima or saddles. RPBE has no dispersion term, so can put a state that dispersion binds, as it does a large adsorbed molecule, far too high.", "search": "Each changed surface was searched with the potential PET-MAD-S 1.6, learned from r²SCAN without spin, with D3(BJ) added, in 480 relaxations from random starts, short hot dynamics, ligands placed anew, hops of anions and hops of protons. Only forms in which every ligand is whole and bonded to the reacting atom, and no other metal atom has moved by over 1.6 Å, were counted. None was counted in which a bridge between two other Si has opened. Those counts include a deeper search, from new starts and with more moves of anions, for the surface with 1 CF₃COO on its Si atom and 1 H on its O atoms. Molecules' shapes and spins were searched with the learned potential OrbMol-v2. DFT relaxed the lowest one or few of each, and its own lowest is given. A lower form may exist."}, "known_errors": ["This sort missed our check against whether acetylacetone etches oxide powders continuously, a little or not at all, which tests only an order. Over 9 cases, the energy of an atom's whole removal from one flat face in r²SCAN+rVV10 put 7 of 20 like pairs (35%) in the measured order, where the mark was 75% and chance gives 50%. So these energies alone don't tell which oxides an acid etches. No other acid was tested. Split afterwards, 4 of 6 pairs of one valence were right, but only 3 of the other 14. The likely reason is that these energies lack the entropy of the gas that is used up, and so favour a metal that takes more ligands.", "A search with twice the effort and another seed led DFT to a form of one of the changed surfaces over 0.1 eV lower in 11 of 46 repeated cases (by up to 1.33 eV). Those repeats were made without any deeper search. On halides, slabs with 1.5 to 2.1 times the atoms changed 12 cases' energies by 0.076 eV on average (2.1% of their mean size), and by at most 0.22. VASP, on the same structures and where it found the same total moments, changed 26 cases' energies by 0.035 eV on average (1.3% of their mean size), and by at most 0.18. A finer k-mesh changed 24 cases' energies by 0.007 eV on average (0.2% of their mean size), and by at most 0.08.", "With two or more ligands on the atom, one search alone can miss a far lower form. ", "Molecules and crystals passed our check of the changes between like cases, against measured or tabulated enthalpies, which include the vibrations that these energies lack. r²SCAN+rVV10's mean errors, with their shares of the enthalpies' mean size, were 0.17 eV (5%) for 19 sublimations of halides, 0.10 eV (9%) for 13 gaseous dimers and adducts, 0.31 eV (33%) for 9 gas reactions that each exchange two to four F for Cl (half of it from InF₃ alone) and 0.33 eV (35%) for 4 reactions that form gaseous acetylacetonates. In the first two groups its values mostly lie above the enthalpies. On r²SCAN+rVV10's structures the four shares were 4, 8, 50 and 52% in HSE06-D3(BJ); 11, 10, 39 and 46% in rev-vdW-DF2; 43, 42, 41 and 53% in RPBE; 4, 5, 35 and 24% in ωB97M-V.", "Energies are electronic ones, extrapolated to no smearing, with no zero-point, thermal or entropy terms and no spin–orbit coupling. They hold for this slab and coverage, and the slab's size wasn't varied for this case.", "These are differences between minima. No barrier was calculated, nor any decomposition of the ligands, and each gas is the one written molecule, though some would condense or form larger ones."], "doubts": ["This is one patch of 1.5 nm² of one glass, whose sites differ from each other and from other patches'. It has strained small rings, and hollows about 5 Å deep. Its two silanols are a vicinal pair, with no hydrogen bond. One top Si is strongly flattened, and may be unusually reactive.", "The reacting Si is in a strained three-membered ring, so it's probably more reactive than most of a silica surface."], "values": [{"quantity": "energy to take up the last ligand from its acid", "definition": "[the starting surface] + CF₃COOH → [the surface with 1 CF₃COO on its Si atom and 1 H on its O atoms]", "eV": {"r²SCAN+rVV10": -1.86, "HSE06-D3(BJ)": -1.83, "rev-vdW-DF2": -1.55, "RPBE": -0.74, "ωB97M-V": -1.77}, "agreement": "The 4 methods with dispersion agree on the sign, and span 0.31 eV, or 17% of r²SCAN+rVV10's value. RPBE, without dispersion, has the same sign as r²SCAN+rVV10."}], "notes": ["In the search for the surface with 1 CF₃COO on its Si atom and 1 H on its O atoms, the learned potential met a form 0.24 eV below its own lowest, in which a ligand broke up or bonded to another atom than a metal's, and which DFT didn't calculate. That form was passed over, so the state may be metastable."], "states": {"about": "All of these are r²SCAN+rVV10's, unless a key names another method. An atom's number is its place in the cell, and a bonded neighbour is any atom within about 1.3 times the sum of the covalent radii. A slab's gap and edges are those of the whole thin slab at its k-points, surface states and underside included, so they aren't the material's own. The dipole is the whole cell's, and is positive where its positive end is on top. Numbers differ from state to state. Positions are those of the reacting atom, its ligands and their bonded neighbours, or of the atoms around a vacancy, with the vacuum along +z.", "each": [{"state": "the starting surface", "formula": "Si₂₉H₈O₅₈", "bonded_neighbours_Å": {"Si79": "O94 1.62, O70 1.62, O68 1.65, O80 1.67"}, "bonds_that_tie_it_to_the_surface_Å": {"Si79": [1.62, 1.65, 1.67]}, "bader_charges_e": {"Si79": 3.34}, "gap_eV": {"r²SCAN+rVV10": 5.78, "HSE06-D3(BJ)": 6.88}, "band_edges_from_the_vacuum_eV": {"r²SCAN+rVV10": {"highest_filled": -7.85, "lowest_empty": -2.07}, "HSE06-D3(BJ)": {"highest_filled": -8.77, "lowest_empty": -1.89}}, "dipole_e_Å": -0.31, "positions_Å": "O68 11.74 6.12 13.35; O70 9.80 6.16 15.10; Si79 11.40 6.35 14.95; O80 12.15 7.78 15.38; O94 12.05 5.18 15.87"}, {"state": "the surface with 1 CF₃COO on its Si atom and 1 H on its O atoms", "formula": "Si₂₉C₂H₉O₆₀F₃", "other_starts_relaxed_by_dft_lie_higher_by_eV": [0.0, 0.0, 0.03], "bonded_neighbours_Å": {"Si79": "O70 1.59, O94 1.61, O68 1.62, O102 1.68", "H103": "O80 0.97"}, "bonds_that_tie_it_to_the_surface_Å": {"Si79": [1.59, 1.62]}, "ligands'_bonds_to_metal_atoms_Å": ["CF₃COO: O102–Si79 1.68"], "rise_from_its_starting_place_Å": -0.26, "bader_charges_e": {"Si79": 3.34, "O96": -1.2, "O102": -1.41, "sum over the ligands": -0.87}, "gap_eV": {"r²SCAN+rVV10": 5.37, "HSE06-D3(BJ)": 6.79}, "band_edges_from_the_vacuum_eV": {"r²SCAN+rVV10": {"highest_filled": -8.1, "lowest_empty": -2.73}, "HSE06-D3(BJ)": {"highest_filled": -9.03, "lowest_empty": -2.24}}, "dipole_e_Å": -0.48, "positions_Å": "O68 11.65 6.04 13.27; O70 9.64 4.81 14.52; Si79 11.01 5.60 14.69; O80 12.82 8.33 16.11; O94 10.72 6.81 15.70; O96 13.55 5.62 16.56; C97 13.12 4.59 16.10; C98 13.77 3.22 16.37; F99 14.07 2.61 15.22; F100 12.91 2.44 17.05; F101 14.88 3.35 17.08; O102 12.06 4.44 15.32; H103 13.28 7.58 16.51"}, {"state": "CF₃COOH", "formula": "C₂HO₂F₃", "bonded_neighbours_Å": {"H1": "O2 0.97"}, "bader_charges_e": {"H1": 0.61, "O8": -1.18}}]}, "run_times": ["r²SCAN+rVV10 relaxation in our DFT code, with the learned potential PET-MAD choosing the steps, 5 runs (95 to 103 atoms): 60 to 65 s each on 16 vCPUs (AMD EPYC).", "r²SCAN+rVV10 single point in our DFT code, with a search for lower electronic states, 5 runs (95 to 103 atoms): 63 to 155 s each on 16 vCPUs (AMD EPYC, Intel Xeon).", "search for low forms with the learned potential PET-MAD and D3(BJ), 5 runs (95 to 103 atoms): 2,316 to 6,068 s each on 16 vCPUs (AMD EPYC).", "rev-vdW-DF2 single point in our DFT code, with a search for lower electronic states, 2 runs (95 to 103 atoms): 66 to 82 s each on 16 vCPUs (AMD EPYC, Intel Xeon).", "RPBE single point in our DFT code, with a search for lower electronic states, 2 runs (95 to 103 atoms): 34 to 43 s each on 16 vCPUs (AMD EPYC, Intel Xeon).", "HSE06-D3(BJ) single point in our DFT code, with a search for lower electronic states (95 atoms): 17 s on one H200.", "ωB97M-V single point in our DFT code, with a search for lower electronic states (95 atoms): 24 s on one H200.", "HSE06-D3(BJ) single point in our DFT code, with a search for lower electronic states (103 atoms): 14 s on one H100.", "ωB97M-V single point in our DFT code, with a search for lower electronic states (103 atoms): 34 s on one H100.", "search for a molecule's low forms with the learned potential OrbMol-v2 (8 atoms): 22 s on 8 vCPUs (AMD EPYC).", "r²SCAN+rVV10 relaxation of a molecule in our DFT code, with the learned potential OrbMol-v2 choosing the steps (8 atoms): 20 s on 16 vCPUs (AMD EPYC).", "r²SCAN+rVV10 single point of a molecule in our DFT code, with a search for lower electronic states (8 atoms): 38 s on 8 vCPUs (AMD EPYC).", "rev-vdW-DF2 single point of a molecule in our DFT code, with a search for lower electronic states (8 atoms): 27 s on 8 vCPUs (AMD EPYC).", "RPBE single point of a molecule in our DFT code, with a search for lower electronic states (8 atoms): 14 s on 8 vCPUs (AMD EPYC).", "HSE06-D3(BJ) single point of a molecule in our DFT code, with a search for lower electronic states (8 atoms): 15 s on one H200.", "ωB97M-V single point of a molecule in our DFT code, with a search for lower electronic states (8 atoms): 19 s on one H200."]}